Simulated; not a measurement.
{"material": "LaSn₃ on GaN(0001)", "family": "contacts to nitride semiconductors", "design": {"semiconductor": "GaN", "face": "(0001)", "contact": "LaSn3"}, "name": "LaSn₃ on GaN(0001)", "semiconductor": "GaN", "semiconductor_face": "(0001)", "contact": "LaSn3", "contact_structure": "relaxed from COD 5910073", "contact_space_group": "Pm-3m", "spin": "none, so any magnetic order is left out", "terminating_element": null, "segregated_element": null, "method": "Periodic cells of alternating semiconductor and contact, each with two interfaces and its own orientation of the contact, which takes the strain. The learned potential PET-MAD chose each cell's endings and arrangement. Our DFT code then relaxed all but the semiconductor's middle in r²SCAN (PAW, 480 eV). A barrier joins r²SCAN's Fermi level to the bulk's HSE06 band edges through the electrostatic potential in that middle, with spin–orbit coupling in the valence edge. It is the named face's, and the interface energy is the mean of that face's and the opposite one's. The interface energy is against the bulk semiconductor and the strained contact, whose strain energy is the learned potential's, at the chemical potentials given, and against the pure element for any added atoms. A relaxation has settled once its forces are under 0.12 eV/Å and the next step promises under 0.03 eV, or once they are under 0.35 eV/Å and two steps have gained under 0.03 eV.", "check_against_measurements": {"summary": "This method failed its comparison with measurements on such contacts. Against published electron barriers of 13 contacts on GaN and AlN, it was 1.16 eV off (root mean square), though studies of n-type and p-type layers differ by more than that among themselves. Within one study, the difference between two contacts was 1.00 eV off, which is worse than the 0.42 eV of predicting none. AlGaN₂, BN, most compounds and interface energies are unchecked. That comparison came before the search was made to favour stoichiometric faces, and a rerun of most of its cases was still worse than predicting none. The calculated gaps of GaN and AlN are 3.15 and 5.61 eV, against a measured 3.43 (Liu et al., MRS Proceedings) and 6.02 (Physical Review B 82, 075208, 2010). So these values are this method's, and aren't known to be a real contact's.", "properties": {}}, "notes": ["with one cell, the barrier is that of the arrangement found, and another search could give a different one", "on this polar face the barrier is rough, as the potential's slope in the semiconductor's middle is followed in a straight line to the face", "every interface is clean and at 0 K; the search lets the outer 3 to 4 Å of each crystal mix, which for a reactive metal can take up most or all of the contact, as that may be only 11 Å thick", "the search is short and can miss the lowest arrangement, and the barriers have no image lowering or band bending", "the k-mesh is shifted to leave out the zone's centre, so states at a band's very edge aren't sampled; a negative barrier means that the Fermi level lies in the band, and its size is rough", "VASP supplied the band edges' small steps from the k-mesh to the true extrema, and the spin–orbit shift", "the search could add or remove outer atoms, so the element that meets the contact needn't be the one that usually ends this face"], "electron_barrier_eV": 1.35, "hole_barrier_eV": 1.8, "hse06_band_gap_eV": 3.15, "interface_energy_J_per_m2": 0.69, "values_are": "means over the cells", "cells_without_a_result": 0, "barrier_standard_error_eV": 0.27, "barrier_standard_error_is": "from the 0.27 eV by which such a contact's cells usually scatter", "chemical_potentials_against_the_elements_eV": {"Ga": -0.65, "N": -0.65, "La": -1.31, "Sn": -0.44}, "cells": [{"contact_face": "(111)", "contact_strains_percent": [-6.0, -6.0], "area_angstrom2": 35.2, "formula": "Ga35La6N37Sn13", "electron_barrier_eV": 1.35, "hole_barrier_eV": 1.8, "interface_energy_J_per_m2": 0.69, "rough_electron_barrier_at_the_opposite_face_eV": 1.3, "k_mesh": [6, 6, 1], "largest_force_eV_per_angstrom": 0.09, "relaxation_settled": true, "thickest_mixed_layer_angstrom": 0.9, "contact_atoms": 19, "contact_atoms_over_3.6_angstrom_from_the_semiconductors": 12, "structure_from_the_learned_potential": {"lattice_angstrom": [[6.377, 0.0, 0.0], [-3.188, 5.523, 0.0], [-1.238, 2.881, 38.384]], "species": ["Sn", "Sn", "Sn", "La", "La", "Sn", "Sn", "Sn", "N", "N", "N", "N", "Ga", "Ga", "Ga", "Ga", "N", "N", "N", "N", "Ga", "Ga", "Ga", "Ga", "N", "N", "N", "N", "Ga", "Ga", "Ga", "Ga", "N", "N", "N", "N", "Ga", "Ga", "Ga", "Ga", "N", "N", "N", "N", "Ga", "Ga", "Ga", "Ga", "N", "N", "N", "N", "Ga", "Ga", "Ga", "Ga", "N", "N", "N", "N", "Ga", "Ga", "Ga", "Ga", "Ga", "N", "N", "N", "Ga", "N", "Ga", "Ga", "N", "Ga", "N", "N", "Ga", "Ga", "N", "La", "N", "Sn", "La", "Sn", "La", "Sn", "Sn", "La", "Sn", "Sn", "Sn"], "cartesian_positions_angstrom": [[-0.004, 3.679, -16.211], [4.784, 0.867, -16.222], [3.154, 3.686, -16.209], [1.598, 0.92, -15.506], [-1.594, 2.758, -13.412], [1.595, 2.86, -12.797], [0.1, 5.467, -12.8], [3.103, 5.472, -12.797], [-1.59, 2.762, -10.796], [1.598, 2.759, -10.661], [3.19, 0.002, -10.663], [0.007, 0.002, -10.661], [3.228, 1.862, -10.066], [-1.59, 4.562, -10.066], [-0.032, 1.862, -10.065], [1.598, 4.604, -10.012], [-0.0, 1.843, -8.108], [-1.591, 4.6, -8.108], [3.194, 1.843, -8.108], [1.597, 4.603, -8.082], [-1.592, 2.762, -7.458], [3.185, 0.005, -7.459], [0.009, 0.005, -7.459], [1.597, 2.755, -7.459], [0.003, 0.001, -5.51], [4.784, 2.762, -5.508], [0.0, 5.524, -5.51], [1.596, 2.76, -5.51], [1.596, 4.603, -4.871], [3.19, 1.842, -4.868], [-1.592, 4.603, -4.868], [0.002, 1.842, -4.868], [1.594, 4.602, -2.917], [3.188, 1.841, -2.917], [-1.594, 4.602, -2.917], [0.0, 1.841, -2.917], [0.0, 0.0, -2.277], [4.783, 2.761, -2.277], [0.0, 5.522, -2.277], [1.594, 2.761, -2.277], [0.0, 0.0, -0.32], [4.783, 2.761, -0.32], [0.0, 5.522, -0.32], [1.594, 2.761, -0.32], [1.594, 4.602, 0.32], [3.188, 1.841, 0.32], [-1.594, 4.602, 0.32], [0.0, 1.841, 0.32], [1.594, 4.602, 2.277], [3.188, 1.841, 2.277], [-1.594, 4.602, 2.277], [0.0, 1.841, 2.277], [0.0, 0.0, 2.917], [4.783, 2.761, 2.917], [0.0, 5.522, 2.917], [1.594, 2.761, 2.917], [-0.007, -0.004, 4.895], [4.781, 2.759, 4.924], [0.003, 5.521, 4.883], [1.593, 2.763, 4.888], [1.585, 4.598, 5.522], [3.166, 1.827, 5.485], [-1.59, 4.625, 5.476], [0.02, 1.832, 5.481], [-1.599, 2.763, 7.759], [-1.583, 4.621, 7.481], [3.173, 1.83, 7.492], [1.577, 4.596, 7.479], [3.171, 5.487, 8.083], [0.023, 1.834, 7.511], [1.624, 2.785, 8.178], [0.014, 5.526, 8.204], [-3.235, 5.509, 10.021], [-0.074, 1.853, 10.446], [-0.025, 5.515, 10.108], [1.542, 2.781, 10.119], [1.544, 4.623, 10.781], [-1.628, 4.7, 10.814], [-1.427, 2.83, 11.202], [2.912, 1.744, 11.848], [-1.677, 5.399, 12.653], [2.648, 5.419, 13.407], [-0.587, 3.591, 13.572], [2.382, 3.0, 15.195], [0.547, 0.375, 16.708], [0.548, 5.226, 16.404], [-1.467, 2.834, 16.628], [3.514, 1.843, 19.331], [1.887, 4.612, 19.375], [0.333, 1.97, 19.631], [-1.239, 4.596, 19.509]]}, "structure_relaxed_in_r2scan": {"lattice_angstrom": [[6.377, 0.0, 0.0], [-3.188, 5.523, 0.0], [-0.997, 3.209, 38.855]], "species": ["Sn", "Sn", "Sn", "La", "La", "Sn", "Sn", "Sn", "N", "N", "N", "N", "Ga", "Ga", "Ga", "Ga", "N", "N", "N", "N", "Ga", "Ga", "Ga", "Ga", "N", "N", "N", "N", "Ga", "Ga", "Ga", "Ga", "N", "N", "N", "N", "Ga", "Ga", "Ga", "Ga", "N", "N", "N", "N", "Ga", "Ga", "Ga", "Ga", "N", "N", "N", "N", "Ga", "Ga", "Ga", "Ga", "N", "N", "N", "N", "Ga", "Ga", "Ga", "Ga", "Ga", "N", "N", "N", "Ga", "N", "Ga", "Ga", "N", "Ga", "N", "N", "Ga", "Ga", "N", "La", "N", "Sn", "La", "Sn", "La", "Sn", "Sn", "La", "Sn", "Sn", "Sn"], "cartesian_positions_angstrom": [[-0.008, 3.704, -16.314], [4.763, 0.904, -16.314], [3.235, 3.665, -16.246], [1.536, 0.96, -15.51], [-1.523, 2.727, -13.474], [1.637, 2.916, -12.803], [0.048, 5.504, -12.806], [3.072, 5.42, -12.805], [-1.588, 2.76, -10.809], [1.595, 2.768, -10.652], [3.182, 0.006, -10.654], [-0.003, -0.0, -10.651], [3.228, 1.87, -10.07], [-1.597, 4.557, -10.071], [-0.034, 1.863, -10.074], [1.588, 4.608, -10.006], [0.001, 1.843, -8.108], [-1.591, 4.596, -8.105], [3.198, 1.845, -8.104], [1.596, 4.604, -8.074], [-1.589, 2.76, -7.456], [3.183, 0.005, -7.462], [0.01, 0.004, -7.464], [1.598, 2.754, -7.464], [0.001, 0.002, -5.509], [4.783, 2.762, -5.504], [-0.003, 5.525, -5.508], [1.594, 2.761, -5.509], [1.593, 4.604, -4.873], [3.188, 1.842, -4.869], [-1.595, 4.604, -4.869], [0.0, 1.842, -4.869], [1.594, 4.602, -2.917], [3.188, 1.841, -2.917], [-1.594, 4.602, -2.917], [0.0, 1.841, -2.917], [0.0, 0.0, -2.277], [4.783, 2.761, -2.277], [0.0, 5.522, -2.277], [1.594, 2.761, -2.277], [0.0, 0.0, -0.32], [4.783, 2.761, -0.32], [0.0, 5.522, -0.32], [1.594, 2.761, -0.32], [1.594, 4.602, 0.32], [3.188, 1.841, 0.32], [-1.594, 4.602, 0.32], [0.0, 1.841, 0.32], [1.594, 4.602, 2.277], [3.188, 1.841, 2.277], [-1.594, 4.602, 2.277], [0.0, 1.841, 2.277], [0.0, 0.0, 2.917], [4.783, 2.761, 2.917], [0.0, 5.522, 2.917], [1.594, 2.761, 2.917], [-0.008, 0.002, 4.877], [4.77, 2.761, 4.869], [-0.008, 5.525, 4.87], [1.583, 2.759, 4.867], [1.582, 4.596, 5.502], [3.174, 1.844, 5.512], [-1.599, 4.599, 5.508], [-0.013, 1.85, 5.512], [-1.632, 2.757, 8.131], [-1.592, 4.595, 7.461], [3.165, 1.844, 7.467], [1.584, 4.586, 7.452], [3.178, 5.522, 8.031], [-0.021, 1.856, 7.471], [1.582, 2.757, 8.139], [0.006, 5.529, 8.103], [-3.196, 5.53, 9.963], [-0.087, 1.838, 10.626], [0.019, 5.505, 10.028], [1.529, 2.772, 10.119], [1.605, 4.631, 10.682], [-1.594, 4.626, 10.595], [-1.655, 2.777, 10.1], [3.064, 1.74, 11.597], [-1.536, 5.056, 12.494], [2.914, 5.699, 13.196], [-0.479, 3.675, 13.834], [2.527, 3.12, 15.142], [0.919, 0.38, 17.01], [0.877, 5.046, 16.695], [-1.692, 2.433, 16.762], [3.922, 2.191, 19.874], [2.276, 4.91, 19.744], [0.72, 2.175, 19.917], [-0.774, 4.889, 19.89]]}}], "notes_on_the_results": {"known_limit": "This design's search didn't favour stoichiometric faces.", "notes": ["the chemical potentials given are in the middle of the range that the two crystals allow; the search could add or remove atoms at those, as if from a reservoir, and the interface energy includes what that gained; had the two crystals been their only source, with pure elements left over, the same cells would give about 1.5 J/m², or less if those elements reacted in turn"]}, "run_times": ["structure search with the learned potential PET-MAD (91 atoms): 436 s on 16 vCPUs (AMD EPYC).", "r²SCAN relaxation in our DFT code (91 atoms): 126 s on 16 vCPUs (AMD EPYC).", "r²SCAN single point in our DFT code (91 atoms): 405 s on 16 vCPUs (AMD EPYC)."]}